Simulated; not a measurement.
{"material": "amorphous Ti₀.₉Al₀.₁O₁.₉₅ on Ge", "family": "amorphous insulators on silicon, germanium and other cubic channels", "design": {"channel": "Ge", "host": "Ti", "guest": "Al", "share": 0.1, "nitrogen": 0}, "what": "band alignment of amorphous Ti₀.₉Al₀.₁O₁.₉₅ and Ge(001), as the mean of 10 stacks", "method": "A stack is periodic, with two abrupt interfaces on Ge(001), and has no native oxide, interlayer or hydrogen. No fixed charge is added. The insulator has just enough extra anions to take the electrons of the faces' cut bonds. The insulator was melted and quenched between the faces by the learned potential PET-MAD, with every mass set to 25 u, under restraints that keep the channel whole, its back bonds free of anions, the anions apart and the film unpolarised. Then r²SCAN relaxed it for up to about eight steps at one k-point, with the channel's inner planes held, and lined up the two sides by the potentials at their atoms. The insulator's edges are medians over 6 cells of the glass alone, which PET-MAD quenched and r²SCAN relaxed. They are from PBE0 with 1/ε∞ of exact exchange, in one snapshot of PET-MAD's zero-point and 300 K vibrations. The channel's edges are HSE06's at r²SCAN's lattice, with the valence edge raised as spin–orbit coupling raises r²SCAN's. The code is our DFT code, but for the channel's lattice and spin–orbit shift and the glass's ε∞, which are VASP's. VASP is version 6.6.1, in our patched build r9 for the channel, and our patched build r10 for the permittivity. Stacks and cells of the glass are tested by their structures, with limits of our own, and those that fail are left out of the means. A stack fails if no chain of bonds leads through its insulator, if it holds a molecule of N₂, or if it partly crystallised. A cell of the glass fails for either of the last two reasons, and also counts as partly crystallised if neighbouring cations' bond-order vectors q₆ overlap by over 0.5 on average. One with a bond between two anions is also run in r²SCAN on 2×2×2 k-points, and fails unless it has a gap of at least 0.5 eV there. Any that fail several tests are counted under only one. The method's own check against measurements was made without these tests. In 6 of the 6 cells of the glass that count, the conduction edge passes over a different number of empty levels in the snapshot than at rest, so its shift with the vibrations is partly a change of level. PET-MAD gives forces in two ways, as the gradient of its energy and by a quicker direct prediction, which needn't agree with it. The glass alone was quenched with the gradient. The stacks, and the glasses in the method's own check against measurements, were quenched with the direct forces. On average, the middles of the stacks' films are 96% as dense as the glass. In 2 of the 10 stacks that count, the potential bends inside the channel as if that had lost electrons to the film. The optical permittivity is from r²SCAN in VASP.", "check_against_measurements": {"summary": "This method failed its check, against internal photoemission from one group on 12 channels and photoemission from seven groups on silicon. Between channels, a change in the insulator's conduction edge over the channel's valence edge was 0.68 eV off (root mean square), where 0.5 was allowed and predicting no change gives 0.70. A change of insulator was 0.69 eV off for electrons, against 0.64, and 0.87 for holes, against 0.92. Without silica, both were about twice as far off as predicting no change. Against internal photoemission, the conduction edges of insulators other than silica lay 0.5 eV too low on silicon, on average, and 0.5 eV too high on germanium. Barriers for holes were 0.7 eV too high on average, and Al₂O₃'s and HfO₂'s on silicon 0.9 to 2.3 eV too high. Nine of the alloy channels weren't compared, SiGe among them. The channel's gap, which the barrier for electrons subtracts, is unchecked, as are the density, the permittivity and the bonds.", "properties": {}}, "caveats": ["The potential feels no long-range field, and it sets where the ions near the interface end up, and so the interface's dipole. Melting eight pairs again in r²SCAN moved their mean barriers by up to 0.7 eV, and the standard errors leave that out.", "A stack has a gap if r²SCAN gives it over 0.3 eV at its one k-point. The others are averaged in, and the mean is unsound if they are the majority.", "By our own rule, a cell is partly crystallised if its cations' strongest Bragg peak is over half a perfect crystal's. Glassy ones have 0.15 to 0.4 of it, and some lie between.", "The hybrid's gaps of these glasses can miss those of real films by about 2 eV either way. Silica's is 9.9 eV against a measured 8.9 (Afanas'ev and Stesmans, 2000)."], "percent_of_stacks_with_a_gap": 100.0, "channel_gap_ev": 0.618, "values": {"electron_barrier_ev": 1.162, "hole_barrier_ev": 3.034, "insulator_gap_ev": 4.814, "density_g_cm3": 3.153, "optical_permittivity": 4.28}, "standard_errors_of_sampling": {"electron_barrier_ev": 0.076, "hole_barrier_ev": 0.095, "insulator_gap_ev": 0.094, "density_g_cm3": 0.065, "optical_permittivity": 0.083}, "standard_deviation_between_stacks_ev": 0.162, "with_the_glass_edges_from": {"r2scan": {"electron_barrier_ev": 0.386, "hole_barrier_ev": 2.378}, "hse06": {"electron_barrier_ev": 0.925, "hole_barrier_ev": 3.048}, "dielectric_dependent_pbe0_at_rest": {"electron_barrier_ev": 1.21, "hole_barrier_ev": 3.351}}, "tests_of_the_structures": {"stacks": {"calculated": 10, "passed": 10}, "cells_of_the_glass": {"calculated": 6, "passed": 6}}, "definitions": "The barrier for holes is the channel's valence edge less the insulator's, and that for electrons is the insulator's conduction edge less the channel's. By our own rule, the glass's valence edge passes over one filled level for every 20 anions, which in oxides usually puts it 0.2 to 0.7 eV under the highest, and with nitrogen can put it further. Its conduction edge passes over up to as many empty levels that are spread over fewer than ten atoms.", "run_times": ["r²SCAN and HSE06 on the channel's crystal in our DFT code (8 atoms): 44 s on 16 vCPUs (Intel Xeon).", "melt and quench of the insulator on the channel with PET-MAD, 10 runs (231 atoms): 935 to 1,271 s each on 16 vCPUs (AMD EPYC).", "r²SCAN relaxation of the stack in our DFT code, 10 runs (231 atoms): 268 to 1,085 s each on 16 vCPUs (AMD EPYC, Intel Xeon).", "melt, quench and vibrations of the glass with PET-MAD, on its energy's gradient, 6 runs (106 atoms): 1,972 to 2,192 s each on 4 vCPUs (Intel Xeon).", "r²SCAN relaxation of the glass in our DFT code, 6 runs (106 atoms): 150 to 600 s each on 16 vCPUs (AMD EPYC).", "levels of the glass in our DFT code, once with HSE06 and twice with dielectric-dependent PBE0, 6 runs (106 atoms): 259 to 404 s each on 16 vCPUs (AMD EPYC)."]}